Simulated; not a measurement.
{"series": "on α-cristobalite SiO₂(101) with 4.9 single silanols per nm²: a precursor of Co binds at O–H and loses Cp as CpH", "what_changes": "the rest of the precursor", "about": "These values are gathered from the members' own records, and the series may have further members that aren't given here. A pair of members is compared in the methods that have both. The methods disagree on it if two put it in opposite orders, each by more than any stated margin, and it's otherwise too close to tell if one is within that margin. Signs are counted likewise. A percentage is null where the mean size is within the margin. Agreement between methods doesn't show that they're right.", "quantities": [{"quantity": "the barrier from the lowest earlier minimum on the surface to the saddle, in eV", "methods_and_checks": [{"for": ["CoCp(CO)₂"], "about": "Plane-wave PAW DFT on slabs in the DFT code, with no zero-point terms. A learned potential proposed the structures, r²SCAN+rVV10 converged them, and any other method is a single point on those. This sort of step missed our check against measurements. Against 4 measured apparent activation energies, of silanes with silica's OH and of water with Al–CH₃, with zero-point terms added, r²SCAN+rVV10 was off by 0.27 eV on average (31% of their mean size), and too low in 2. On the same structures the error was 0.26 eV (30%) in HSE06-D3(BJ), 0.28 eV (33%) in rev-vdW-DF2, 0.48 eV (56%) in RPBE. Of 5 differences over 0.3 eV between those cases, r²SCAN+rVV10 had the right sign in 3, and was off by 0.45 eV (55%) on average. One reference was measured in supercritical CO₂, and one is our slope through two measured rates. No barrier of a metal precursor, or on a nitride, was checked. As a rough test of energies, one molecule's ligand exchanges in r²SCAN+rVV10 released this share of a whole cycle's measured heat, which includes the film's condensation: 72% for Al₂O₃. RPBE has no dispersion term, so can put a state that dispersion binds, as it does a large adsorbed molecule, far too high. The methods' agreement is therefore also counted without it."}, {"for": ["CoCp₂"], "about": "Plane-wave PAW DFT on slabs in the DFT code, with no zero-point terms. A learned potential proposed the structures, r²SCAN+rVV10 converged them, and any other method is a single point on those. This sort of step missed our check against measurements. Against 4 measured apparent activation energies, of silanes with silica's OH and of water with Al–CH₃, with zero-point terms added, r²SCAN+rVV10 was off by 0.27 eV on average (31% of their mean size), and too low in 2. On the same structures the error was 0.26 eV (30%) in HSE06-D3(BJ), 0.28 eV (33%) in rev-vdW-DF2, 0.48 eV (56%) in RPBE. Of 5 differences over 0.3 eV between those cases, r²SCAN+rVV10 had the right sign in 3, and was off by 0.45 eV (55%) on average. One reference was measured in supercritical CO₂, and one is our slope through two measured rates. No barrier of a metal precursor, or on a nitride, was checked. As a rough test of energies, one molecule's ligand exchanges in r²SCAN+rVV10 released this share of a whole cycle's measured heat, which includes the film's condensation: 72% for Al₂O₃. RPBE has no dispersion term, so can put a state that dispersion binds, as it does a large adsorbed molecule, far too high. The methods' agreement is therefore also counted without it. A value “on a cluster” is a hybrid's on the slab, corrected to the named method on a cluster that is cut from it, and so isn't independent of that hybrid's."}], "members": [{"member": "CoCp(CO)₂", "note": "Its own record lists a doubt.", "r²SCAN+rVV10": 1.88, "HSE06-D3(BJ)": 1.99, "rev-vdW-DF2": 1.79, "RPBE": 2.14, "ωB97M-V": 1.84}, {"member": "CoCp₂", "note": "Its own record lists a doubt. Its path starts with a bond already parted, so its barrier may be only a later part's.", "r²SCAN+rVV10": 1.16, "HSE06-D3(BJ)": 1.18, "rev-vdW-DF2": 1.21, "RPBE": 1.37, "ωB97M-V on a cluster": 1.28}], "agreement": {"margin": 0.03, "all methods but RPBE and ωB97M-V on a cluster": {"on_each_member's_sign": {"agree": 2, "disagree": 0}, "on_each_pair's_order": {"agree": 1, "disagree": 0}}, "all methods": {"on_each_member's_sign": {"agree": 2, "disagree": 0}, "on_each_pair's_order": {"agree": 1, "disagree": 0}}, "HSE06-D3(BJ) against r²SCAN+rVV10": {"on_each_member's_sign": {"agree": 2, "disagree": 0}, "on_each_pair's_order": {"agree": 1, "disagree": 0}, "mean_difference": 0.065, "mean_absolute_difference_as_percent_of_the_mean_size": 4.3, "mean_absolute_difference_in_changes_between_members_as_percent_of_their_mean_size": 12.5}, "rev-vdW-DF2 against r²SCAN+rVV10": {"on_each_member's_sign": {"agree": 2, "disagree": 0}, "on_each_pair's_order": {"agree": 1, "disagree": 0}, "mean_difference": -0.02, "mean_absolute_difference_as_percent_of_the_mean_size": 4.6, "mean_absolute_difference_in_changes_between_members_as_percent_of_their_mean_size": 19.4}, "RPBE against r²SCAN+rVV10": {"on_each_member's_sign": {"agree": 2, "disagree": 0}, "on_each_pair's_order": {"agree": 1, "disagree": 0}, "mean_difference": 0.235, "mean_absolute_difference_as_percent_of_the_mean_size": 15.5, "mean_absolute_difference_in_changes_between_members_as_percent_of_their_mean_size": 6.9}}}, {"quantity": "the largest rise on the whole way from the reactants to the products, any desorption included, in eV", "methods_and_checks": [{"for": ["CoCp(CO)₂"], "about": "Plane-wave PAW DFT on slabs in the DFT code, with no zero-point terms. A learned potential proposed the structures, r²SCAN+rVV10 converged them, and any other method is a single point on those. This sort of step missed our check against measurements. Against 4 measured apparent activation energies, of silanes with silica's OH and of water with Al–CH₃, with zero-point terms added, r²SCAN+rVV10 was off by 0.27 eV on average (31% of their mean size), and too low in 2. On the same structures the error was 0.26 eV (30%) in HSE06-D3(BJ), 0.28 eV (33%) in rev-vdW-DF2, 0.48 eV (56%) in RPBE. Of 5 differences over 0.3 eV between those cases, r²SCAN+rVV10 had the right sign in 3, and was off by 0.45 eV (55%) on average. One reference was measured in supercritical CO₂, and one is our slope through two measured rates. No barrier of a metal precursor, or on a nitride, was checked. As a rough test of energies, one molecule's ligand exchanges in r²SCAN+rVV10 released this share of a whole cycle's measured heat, which includes the film's condensation: 72% for Al₂O₃. RPBE has no dispersion term, so can put a state that dispersion binds, as it does a large adsorbed molecule, far too high. The methods' agreement is therefore also counted without it."}, {"for": ["CoCp₂"], "about": "Plane-wave PAW DFT on slabs in the DFT code, with no zero-point terms. A learned potential proposed the structures, r²SCAN+rVV10 converged them, and any other method is a single point on those. This sort of step missed our check against measurements. Against 4 measured apparent activation energies, of silanes with silica's OH and of water with Al–CH₃, with zero-point terms added, r²SCAN+rVV10 was off by 0.27 eV on average (31% of their mean size), and too low in 2. On the same structures the error was 0.26 eV (30%) in HSE06-D3(BJ), 0.28 eV (33%) in rev-vdW-DF2, 0.48 eV (56%) in RPBE. Of 5 differences over 0.3 eV between those cases, r²SCAN+rVV10 had the right sign in 3, and was off by 0.45 eV (55%) on average. One reference was measured in supercritical CO₂, and one is our slope through two measured rates. No barrier of a metal precursor, or on a nitride, was checked. As a rough test of energies, one molecule's ligand exchanges in r²SCAN+rVV10 released this share of a whole cycle's measured heat, which includes the film's condensation: 72% for Al₂O₃. RPBE has no dispersion term, so can put a state that dispersion binds, as it does a large adsorbed molecule, far too high. The methods' agreement is therefore also counted without it. A value “on a cluster” is a hybrid's on the slab, corrected to the named method on a cluster that is cut from it, and so isn't independent of that hybrid's."}], "members": [{"member": "CoCp(CO)₂", "note": "Its own record lists a doubt.", "r²SCAN+rVV10": 2.2, "HSE06-D3(BJ)": 1.99, "rev-vdW-DF2": 2.7, "RPBE": 2.18, "ωB97M-V": 1.84}, {"member": "CoCp₂", "note": "Its own record lists a doubt. Its path starts with a bond already parted, so its barrier may be only a later part's.", "r²SCAN+rVV10": 1.67, "HSE06-D3(BJ)": 1.18, "rev-vdW-DF2": 2.1, "RPBE": 1.64}], "agreement": {"margin": 0.03, "all methods but RPBE": {"on_each_member's_sign": {"agree": 2, "disagree": 0}, "on_each_pair's_order": {"agree": 1, "disagree": 0}}, "all methods": {"on_each_member's_sign": {"agree": 2, "disagree": 0}, "on_each_pair's_order": {"agree": 1, "disagree": 0}}, "HSE06-D3(BJ) against r²SCAN+rVV10": {"on_each_member's_sign": {"agree": 2, "disagree": 0}, "on_each_pair's_order": {"agree": 1, "disagree": 0}, "mean_difference": -0.35, "mean_absolute_difference_as_percent_of_the_mean_size": 18.1, "mean_absolute_difference_in_changes_between_members_as_percent_of_their_mean_size": 52.8}, "rev-vdW-DF2 against r²SCAN+rVV10": {"on_each_member's_sign": {"agree": 2, "disagree": 0}, "on_each_pair's_order": {"agree": 1, "disagree": 0}, "mean_difference": 0.465, "mean_absolute_difference_as_percent_of_the_mean_size": 24.0, "mean_absolute_difference_in_changes_between_members_as_percent_of_their_mean_size": 13.2}, "RPBE against r²SCAN+rVV10": {"on_each_member's_sign": {"agree": 2, "disagree": 0}, "on_each_pair's_order": {"agree": 1, "disagree": 0}, "mean_difference": -0.025, "mean_absolute_difference_as_percent_of_the_mean_size": 1.3, "mean_absolute_difference_in_changes_between_members_as_percent_of_their_mean_size": 1.9}}}, {"quantity": "the saddle's energy from the gas, in eV", "methods_and_checks": [{"for": ["CoCp(CO)₂"], "about": "Plane-wave PAW DFT on slabs in the DFT code, with no zero-point terms. A learned potential proposed the structures, r²SCAN+rVV10 converged them, and any other method is a single point on those. This sort of step missed our check against measurements. Against 4 measured apparent activation energies, of silanes with silica's OH and of water with Al–CH₃, with zero-point terms added, r²SCAN+rVV10 was off by 0.27 eV on average (31% of their mean size), and too low in 2. On the same structures the error was 0.26 eV (30%) in HSE06-D3(BJ), 0.28 eV (33%) in rev-vdW-DF2, 0.48 eV (56%) in RPBE. Of 5 differences over 0.3 eV between those cases, r²SCAN+rVV10 had the right sign in 3, and was off by 0.45 eV (55%) on average. One reference was measured in supercritical CO₂, and one is our slope through two measured rates. No barrier of a metal precursor, or on a nitride, was checked. As a rough test of energies, one molecule's ligand exchanges in r²SCAN+rVV10 released this share of a whole cycle's measured heat, which includes the film's condensation: 72% for Al₂O₃. RPBE has no dispersion term, so can put a state that dispersion binds, as it does a large adsorbed molecule, far too high. The methods' agreement is therefore also counted without it."}, {"for": ["CoCp₂"], "about": "Plane-wave PAW DFT on slabs in the DFT code, with no zero-point terms. A learned potential proposed the structures, r²SCAN+rVV10 converged them, and any other method is a single point on those. This sort of step missed our check against measurements. Against 4 measured apparent activation energies, of silanes with silica's OH and of water with Al–CH₃, with zero-point terms added, r²SCAN+rVV10 was off by 0.27 eV on average (31% of their mean size), and too low in 2. On the same structures the error was 0.26 eV (30%) in HSE06-D3(BJ), 0.28 eV (33%) in rev-vdW-DF2, 0.48 eV (56%) in RPBE. Of 5 differences over 0.3 eV between those cases, r²SCAN+rVV10 had the right sign in 3, and was off by 0.45 eV (55%) on average. One reference was measured in supercritical CO₂, and one is our slope through two measured rates. No barrier of a metal precursor, or on a nitride, was checked. As a rough test of energies, one molecule's ligand exchanges in r²SCAN+rVV10 released this share of a whole cycle's measured heat, which includes the film's condensation: 72% for Al₂O₃. RPBE has no dispersion term, so can put a state that dispersion binds, as it does a large adsorbed molecule, far too high. The methods' agreement is therefore also counted without it. A value “on a cluster” is a hybrid's on the slab, corrected to the named method on a cluster that is cut from it, and so isn't independent of that hybrid's."}], "members": [{"member": "CoCp(CO)₂", "note": "Its own record lists a doubt.", "r²SCAN+rVV10": 1.1, "HSE06-D3(BJ)": 1.19, "rev-vdW-DF2": 1.1, "RPBE": 2.18, "ωB97M-V": 1.09}, {"member": "CoCp₂", "note": "Its own record lists a doubt. Its path starts with a bond already parted, so its barrier may be only a later part's.", "r²SCAN+rVV10": 0.42, "HSE06-D3(BJ)": 0.41, "rev-vdW-DF2": 0.58, "RPBE": 1.64, "ωB97M-V on a cluster": 0.52}], "agreement": {"margin": 0.03, "all methods but RPBE and ωB97M-V on a cluster": {"on_each_member's_sign": {"agree": 2, "disagree": 0}, "on_each_pair's_order": {"agree": 1, "disagree": 0}}, "all methods": {"on_each_member's_sign": {"agree": 2, "disagree": 0}, "on_each_pair's_order": {"agree": 1, "disagree": 0}}, "HSE06-D3(BJ) against r²SCAN+rVV10": {"on_each_member's_sign": {"agree": 2, "disagree": 0}, "on_each_pair's_order": {"agree": 1, "disagree": 0}, "mean_difference": 0.04, "mean_absolute_difference_as_percent_of_the_mean_size": 6.6, "mean_absolute_difference_in_changes_between_members_as_percent_of_their_mean_size": 14.7}, "rev-vdW-DF2 against r²SCAN+rVV10": {"on_each_member's_sign": {"agree": 2, "disagree": 0}, "on_each_pair's_order": {"agree": 1, "disagree": 0}, "mean_difference": 0.08, "mean_absolute_difference_as_percent_of_the_mean_size": 10.5, "mean_absolute_difference_in_changes_between_members_as_percent_of_their_mean_size": 23.5}, "RPBE against r²SCAN+rVV10": {"on_each_member's_sign": {"agree": 2, "disagree": 0}, "on_each_pair's_order": {"agree": 1, "disagree": 0}, "mean_difference": 1.15, "mean_absolute_difference_as_percent_of_the_mean_size": 151.3, "mean_absolute_difference_in_changes_between_members_as_percent_of_their_mean_size": 20.6}}}, {"quantity": "the adsorption energy, in eV", "methods_and_checks": [{"for": ["CoCp(CO)₂"], "about": "Plane-wave PAW DFT on slabs in the DFT code, with no zero-point terms. A learned potential proposed the structures, r²SCAN+rVV10 converged them, and any other method is a single point on those. This sort of step missed our check against measurements. Against 4 measured apparent activation energies, of silanes with silica's OH and of water with Al–CH₃, with zero-point terms added, r²SCAN+rVV10 was off by 0.27 eV on average (31% of their mean size), and too low in 2. On the same structures the error was 0.26 eV (30%) in HSE06-D3(BJ), 0.28 eV (33%) in rev-vdW-DF2, 0.48 eV (56%) in RPBE. Of 5 differences over 0.3 eV between those cases, r²SCAN+rVV10 had the right sign in 3, and was off by 0.45 eV (55%) on average. One reference was measured in supercritical CO₂, and one is our slope through two measured rates. No barrier of a metal precursor, or on a nitride, was checked. As a rough test of energies, one molecule's ligand exchanges in r²SCAN+rVV10 released this share of a whole cycle's measured heat, which includes the film's condensation: 72% for Al₂O₃. RPBE has no dispersion term, so can put a state that dispersion binds, as it does a large adsorbed molecule, far too high. The methods' agreement is therefore also counted without it."}, {"for": ["CoCp₂"], "about": "Plane-wave PAW DFT on slabs in the DFT code, with no zero-point terms. A learned potential proposed the structures, r²SCAN+rVV10 converged them, and any other method is a single point on those. This sort of step missed our check against measurements. Against 4 measured apparent activation energies, of silanes with silica's OH and of water with Al–CH₃, with zero-point terms added, r²SCAN+rVV10 was off by 0.27 eV on average (31% of their mean size), and too low in 2. On the same structures the error was 0.26 eV (30%) in HSE06-D3(BJ), 0.28 eV (33%) in rev-vdW-DF2, 0.48 eV (56%) in RPBE. Of 5 differences over 0.3 eV between those cases, r²SCAN+rVV10 had the right sign in 3, and was off by 0.45 eV (55%) on average. One reference was measured in supercritical CO₂, and one is our slope through two measured rates. No barrier of a metal precursor, or on a nitride, was checked. As a rough test of energies, one molecule's ligand exchanges in r²SCAN+rVV10 released this share of a whole cycle's measured heat, which includes the film's condensation: 72% for Al₂O₃. RPBE has no dispersion term, so can put a state that dispersion binds, as it does a large adsorbed molecule, far too high. The methods' agreement is therefore also counted without it. A value “on a cluster” is a hybrid's on the slab, corrected to the named method on a cluster that is cut from it, and so isn't independent of that hybrid's."}], "members": [{"member": "CoCp(CO)₂", "note": "Its own record lists a doubt.", "r²SCAN+rVV10": -0.78, "HSE06-D3(BJ)": -0.81, "rev-vdW-DF2": -0.69, "RPBE": 0.04, "ωB97M-V": -0.74}, {"member": "CoCp₂", "note": "Its own record lists a doubt. Its path starts with a bond already parted, so its barrier may be only a later part's.", "r²SCAN+rVV10": -0.74, "HSE06-D3(BJ)": -0.77, "rev-vdW-DF2": -0.63, "RPBE": 0.27, "ωB97M-V on a cluster": -0.76}], "agreement": {"margin": 0.03, "all methods but RPBE and ωB97M-V on a cluster": {"on_each_member's_sign": {"agree": 2, "disagree": 0}, "on_each_pair's_order": {"agree": 1, "disagree": 0}}, "all methods": {"on_each_member's_sign": {"agree": 0, "disagree": 2}, "on_each_pair's_order": {"agree": 1, "disagree": 0}}, "HSE06-D3(BJ) against r²SCAN+rVV10": {"on_each_member's_sign": {"agree": 2, "disagree": 0}, "on_each_pair's_order": {"agree": 1, "disagree": 0}, "mean_difference": -0.03, "mean_absolute_difference_as_percent_of_the_mean_size": 3.9, "mean_absolute_difference_in_changes_between_members_as_percent_of_their_mean_size": 0.0}, "rev-vdW-DF2 against r²SCAN+rVV10": {"on_each_member's_sign": {"agree": 2, "disagree": 0}, "on_each_pair's_order": {"agree": 1, "disagree": 0}, "mean_difference": 0.1, "mean_absolute_difference_as_percent_of_the_mean_size": 13.2, "mean_absolute_difference_in_changes_between_members_as_percent_of_their_mean_size": 50.0}, "RPBE against r²SCAN+rVV10": {"on_each_member's_sign": {"agree": 0, "disagree": 2}, "on_each_pair's_order": {"agree": 1, "disagree": 0}, "mean_difference": 0.915, "mean_absolute_difference_as_percent_of_the_mean_size": 120.4, "mean_absolute_difference_in_changes_between_members_as_percent_of_their_mean_size": 475.0}}}, {"quantity": "the reaction energy, in eV", "methods_and_checks": [{"for": ["CoCp(CO)₂"], "about": "Plane-wave PAW DFT on slabs in the DFT code, with no zero-point terms. A learned potential proposed the structures, r²SCAN+rVV10 converged them, and any other method is a single point on those. This sort of step missed our check against measurements. Against 4 measured apparent activation energies, of silanes with silica's OH and of water with Al–CH₃, with zero-point terms added, r²SCAN+rVV10 was off by 0.27 eV on average (31% of their mean size), and too low in 2. On the same structures the error was 0.26 eV (30%) in HSE06-D3(BJ), 0.28 eV (33%) in rev-vdW-DF2, 0.48 eV (56%) in RPBE. Of 5 differences over 0.3 eV between those cases, r²SCAN+rVV10 had the right sign in 3, and was off by 0.45 eV (55%) on average. One reference was measured in supercritical CO₂, and one is our slope through two measured rates. No barrier of a metal precursor, or on a nitride, was checked. As a rough test of energies, one molecule's ligand exchanges in r²SCAN+rVV10 released this share of a whole cycle's measured heat, which includes the film's condensation: 72% for Al₂O₃. RPBE has no dispersion term, so can put a state that dispersion binds, as it does a large adsorbed molecule, far too high. The methods' agreement is therefore also counted without it."}, {"for": ["CoCp₂"], "about": "Plane-wave PAW DFT on slabs in the DFT code, with no zero-point terms. A learned potential proposed the structures, r²SCAN+rVV10 converged them, and any other method is a single point on those. This sort of step missed our check against measurements. Against 4 measured apparent activation energies, of silanes with silica's OH and of water with Al–CH₃, with zero-point terms added, r²SCAN+rVV10 was off by 0.27 eV on average (31% of their mean size), and too low in 2. On the same structures the error was 0.26 eV (30%) in HSE06-D3(BJ), 0.28 eV (33%) in rev-vdW-DF2, 0.48 eV (56%) in RPBE. Of 5 differences over 0.3 eV between those cases, r²SCAN+rVV10 had the right sign in 3, and was off by 0.45 eV (55%) on average. One reference was measured in supercritical CO₂, and one is our slope through two measured rates. No barrier of a metal precursor, or on a nitride, was checked. As a rough test of energies, one molecule's ligand exchanges in r²SCAN+rVV10 released this share of a whole cycle's measured heat, which includes the film's condensation: 72% for Al₂O₃. RPBE has no dispersion term, so can put a state that dispersion binds, as it does a large adsorbed molecule, far too high. The methods' agreement is therefore also counted without it. A value “on a cluster” is a hybrid's on the slab, corrected to the named method on a cluster that is cut from it, and so isn't independent of that hybrid's."}], "members": [{"member": "CoCp(CO)₂", "note": "Its own record lists a doubt.", "r²SCAN+rVV10": 0.96, "HSE06-D3(BJ)": 0.52, "rev-vdW-DF2": 1.55, "RPBE": 1.45, "ωB97M-V": 0.4}, {"member": "CoCp₂", "note": "Its own record lists a doubt. Its path starts with a bond already parted, so its barrier may be only a later part's.", "r²SCAN+rVV10": 0.54, "HSE06-D3(BJ)": -0.01, "rev-vdW-DF2": 1.16, "RPBE": 1.13}], "agreement": {"margin": 0.03, "all methods but RPBE": {"on_each_member's_sign": {"agree": 1, "disagree": 0, "too_close_to_tell": 1}, "on_each_pair's_order": {"agree": 1, "disagree": 0}}, "all methods": {"on_each_member's_sign": {"agree": 1, "disagree": 0, "too_close_to_tell": 1}, "on_each_pair's_order": {"agree": 1, "disagree": 0}}, "HSE06-D3(BJ) against r²SCAN+rVV10": {"on_each_member's_sign": {"agree": 1, "disagree": 0, "too_close_to_tell": 1}, "on_each_pair's_order": {"agree": 1, "disagree": 0}, "mean_difference": -0.495, "mean_absolute_difference_as_percent_of_the_mean_size": 66.0, "mean_absolute_difference_in_changes_between_members_as_percent_of_their_mean_size": 26.2}, "rev-vdW-DF2 against r²SCAN+rVV10": {"on_each_member's_sign": {"agree": 2, "disagree": 0}, "on_each_pair's_order": {"agree": 1, "disagree": 0}, "mean_difference": 0.605, "mean_absolute_difference_as_percent_of_the_mean_size": 80.7, "mean_absolute_difference_in_changes_between_members_as_percent_of_their_mean_size": 7.1}, "RPBE against r²SCAN+rVV10": {"on_each_member's_sign": {"agree": 2, "disagree": 0}, "on_each_pair's_order": {"agree": 1, "disagree": 0}, "mean_difference": 0.54, "mean_absolute_difference_as_percent_of_the_mean_size": 72.0, "mean_absolute_difference_in_changes_between_members_as_percent_of_their_mean_size": 23.8}}}]}